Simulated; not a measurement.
{"formula": "RbCuZrSe3", "space_group": "Cmcm", "property": "relaxed structure and ground state", "method": {"name": "revPBE+D3", "program": "dft", "in_general": "The crystal is relaxed with density functional theory in a plane-wave PAW code, using revPBE+D3, with spin. That is revPBE, a GGA functional, with the D3(BJ) correction for dispersion forces. DFT starts from a learned potential's guess (PET-MAD or PET-OMat) where that lies near the starting structure, and from the starting structure too where the guess goes far. A few collinear magnetic orders are tried wherever a moment survives, and the relaxation keeps the starting symmetry unless such an order lowers it. All this is at 0 K, for perfectly ordered crystals, without zero-point energy, spin–orbit coupling or a Hubbard U."}, "values": {"volume_Å3_per_atom": 24.14, "density_g_per_cm3": 5.47, "formation_energy_eV_per_atom": -1.099, "band_gap_eV": 0.19, "least_direct_gap_eV": 0.19, "magnetic_order": "none"}, "structure": {"cell": {"a": 3.833, "b": 15.001, "c": 10.077}, "sites": [["Rb", "4c", 0, 0.2532, 0.25], ["Cu", "4c", 0, 0.5352, 0.25], ["Zr", "4a", 0, 0, 0], ["Se", "4c", 0, 0.9351, 0.25], ["Se", "8f", 0, 0.377, 0.5498]], "relaxed_in": "revPBE+D3", "starting_structure": "a calculated one from the Alexandria database", "before_relaxation": {"space_group": "Cmcm", "cell": {"a": 3.933, "b": 15.591, "c": 10.269}, "sites": [["Rb", "4c", 0, 0.2526, 0.25], ["Cu", "4c", 0, 0.5312, 0.25], ["Zr", "4a", 0, 0, 0], ["Se", "4c", 0, 0.9361, 0.25], ["Se", "8f", 0, 0.3829, 0.5531]]}}, "notes_on_the_results": {"notes": ["Relaxed RbCuZrSe₃: space group Cmcm, 12 atoms in the primitive cell, 24.14 Å³ per atom, 5.47 g/cm³", "Neighbours: Rb has 8 Se (2 at 3.33, 4 at 3.40 and 2 at 3.55 Å). Cu has 4 Se (2 at 2.41 and 2 at 2.43 Å) and 4 Zr at 3.21 Å [CuSe₄ tetrahedron, angles 104 to 114°]. Zr has 6 Se (2 at 2.70 and 4 at 2.71 Å) and 4 Cu at 3.21 Å [ZrSe₆ octahedron, angles 86 to 94°]. Se1 has 2 Cu at 2.43 Å (104° apart), 2 Zr at 2.70 Å and 2 Rb at 3.33 Å. Se2 has 1 Cu at 2.41 Å, 2 Zr at 2.71 Å and 3 Rb (2 at 3.40 and 1 at 3.55 Å). The shortest Rb–Cu distance is 3.79 Å, Rb–Rb 3.83 Å, Cu–Cu 3.83 Å and Zr–Zr 3.83 Å.", "Formation energy: −1.099 eV per atom, from bcc Rb (space group Im-3m), fcc Cu (space group Fm-3m), hcp Zr (space group P6_3/mmc) and trigonal Se (space group P3_121).", "Magnetism: no moments survive from a start with parallel spins.", "Band gap (revPBE+D3): 0.19 eV, direct, at Γ."]}, "run_times": {"this_calculation": ["The learned potential PET-MAD, first guess at the structure, which DFT may not use (12 atoms): 10 s on 4 vCPUs (Intel Xeon).", "revPBE+D3 single point, 5 runs (12 atoms): from 6 s (40 k-points, light settings) to 23 s (160 k-points) on 4 vCPUs, summing to 75 s.", "revPBE+D3 relaxation (12 atoms, 81 k-points, 6 steps): 18 s on 4 vCPUs (AMD EPYC).", "revPBE+D3 single point with band energies, 2 runs (12 atoms, 80 k-points): 11 s (bands at 4 k-points) and 26 s (bands at 99 k-points) on 4 vCPUs (Intel Xeon).", "s-dftd3, D3 dispersion energies at several volumes (12 atoms): 1 s on 4 vCPUs (Intel Xeon).", "Together these used 9.4 vCPU-minutes."]}}